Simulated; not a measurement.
{"formula": "TbOs2", "space_group": "P6_3/mmc", "property": "electric field gradients and quadrupole couplings", "method": {"name": "r²SCAN", "program": "our DFT code", "known_error": "These runs use's own PAW data, which differ from the ground state's."}, "notes": ["The gradients are for atoms at rest. Vzz is the tensor's principal value of largest size. A coupling is the size of eQVzz/h, for the isotope's tabulated quadrupole moment Q (Stone, IAEA, INDC(NDS)-0833, 2021). A site's number counts its element's sites in the structure's order.", "Spin–orbit coupling is left out, which can move the gradients at and beside Os. In our tests it moved some heavy elements' by next to nothing, and Bi's in Bi₂Se₃ by over half.", "In our tests on five metals of lanthanides with 4f in the core, each relaxed in both codes, our DFT code's and VASP's gradients at atoms other than the lanthanide and Pt differed by up to a quarter, and small ones and their asymmetries by more.", "Any hyperfine field from the 4f moments of Tb is left out.", "The remaining notes are on the crystal's structure and ground state.", "Tb is calculated as trivalent, with its 4f electrons held in the core, so their moment and levels are left out. Its PAW file is pslibrary's, regenerated with an added f projector that was set by agreement with VASP.", "The ground state's values with spin–orbit coupling are our DFT code's without it, plus the changes that VASP finds in r²SCAN, since our DFT code can't add it with our PAW files that hold 4f electrons in the core."], "values": {"sites": {"Tb": {"Vzz_1e21_V_per_m2": null}, "Os1": {"Vzz_1e21_V_per_m2": -22.4, "asymmetry": 0.0, "Vzz_axis": "along c", "isotope": "189Os", "quadrupole_coupling_size_MHz": 465, "highest_NQR_line_MHz": 233}, "Os2": {"Vzz_1e21_V_per_m2": -15.5, "asymmetry": 0.19, "Vzz_axis": "at right angles to c", "isotope": "189Os", "quadrupole_coupling_size_MHz": 322, "highest_NQR_line_MHz": 162}}}, "structure": {"cell": {"a": 5.268, "c": 8.936}, "sites": [["Tb", "4f", "1/3", "2/3", 0.0654], ["Os", "2a", 0, 0, 0], ["Os", "6h", 0.8292, 0.6584, 0.25]], "relaxed_in": "r²SCAN", "starting_structure": "a calculated one from the Materials Project"}, "ground_state": {"method": "r²SCAN", "program": "our DFT code", "energy_above_hull_meV_per_atom": 0, "magnetic_order_without_4f_moments": "none"}, "notes_on_the_results": {"notes": ["In 10²¹ V/m², Vzz comes out as −1.93 (asymmetry 0.00) at Tb. That isn't given as a value, since the 4f electrons are frozen as a round shell, which leaves out their own gradient.", "By Löwdin's projections in our DFT code, Os1's d orbitals hold 6.99 electrons, and dxy + dx²−y² − (dxz + dyz)/2 − dz² is +0.20, with z along the axis of Vzz; Os2's d orbitals hold 6.93 electrons, and dxy + dx²−y² − (dxz + dyz)/2 − dz² is +0.23, with z along the axis of Vzz. These counts move charge from anions to cations, so they compare only between sites with like neighbours, and to about 0.03 electron. A positive imbalance makes Vzz more positive, but uneven p orbitals, which aren't counted, often outweigh it.", "We haven't compared a gradient at Os1 and Os2 with measurement, so the known error doesn't cover it.", "The remaining notes are on the crystal's structure and ground state.", "An estimate puts this formula's other structure higher. It rests on a stored DFT result in VASP's r²SCAN+rVV10, shifted by a fit to the scale of our DFT code's r²SCAN. Only the shift depends on a structure that a learned potential relaxed."]}, "run_times": {"this_property": ["Our DFT code, r²SCAN single point with electric field gradients (12 atoms, 1,008 k-points): 96 s on 4 vCPUs (Intel Xeon).", "Our DFT code, r²SCAN single point with electric field gradients on a coarser k-mesh as a check (12 atoms, 600 k-points): 34 s on 4 vCPUs (Intel Xeon).", "Our DFT code, r²SCAN single point (12 atoms, 600 k-points): 29 s on 4 vCPUs (AMD EPYC).", "Together these used 11 vCPU-minutes."]}}